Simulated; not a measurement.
{"series": "A molecule breaks one of a surface atom's bonds (the etchant: H₂O; the proton's relay: none; the surface: Si(110), with one F on each top Si atom; the site: 1; the atom's end groups at first: F; the kind of bond: one to the solid; the earlier steps' gas: F₂)", "what_changes": "the number of earlier steps on that atom", "about": "These values are gathered from the members' own records, and the series may have further members that aren't given here. A pair of members is compared in the methods that have both. The methods disagree on it if two put it in opposite orders, each by more than any stated margin, and it's otherwise too close to tell if one is within that margin. Signs are counted likewise. A percentage is null where the mean size is within the margin. Agreement between methods doesn't show that they're right.", "quantities": [{"quantity": "the barrier from the lowest earlier minimum on the surface to the saddle, in eV"}, {"quantity": "the largest rise on the whole way from the reactants to the products, any desorption included, in eV"}, {"quantity": "the saddle's energy from the gas, in eV"}, {"quantity": "the adsorption energy, in eV", "methods_and_checks": ["Plane-wave PAW DFT on slabs in VASP 6.6.1, with no zero-point terms. A learned potential proposed the structures, r²SCAN+rVV10 converged them, and any other method is a single point on those. Where 17 saddles from the same search were set against experiments, mostly for small molecules on silicon and metals, r²SCAN+rVV10's energy from the gas was off by 0.38 eV on average (70% of their mean size), and too low in 16. Against seven measured activation energies of eliminations from silanes, halodisilanes and germanes in the gas, r²SCAN+rVV10 with zero-point terms was off by 0.18 eV on average (8%), and missed our mark on the changes between like reactions (0.28 eV off, or about 100% of their mean size). On those molecules ωB97M-V (7%) and CCSD(T) (5%) met our marks. The highest step of one atom's removal didn't predict the measured activation energies of eight whole etches of Si and SiO₂, and missed our mark. Three of those, all by halogens or their atoms, had a stage for which no path to a stable product was found, and the other five were off by 0.8 eV on average (about 80%). These checks, and any counts of repeated searches, are from calculations in our DFT code, another code. The quickest 26 of 28 steps that were searched afresh in both codes had the same sort of outcome, though in one a search found only a part of the path. Their r²SCAN+rVV10 barriers and other energies differed by a mean 0.018 eV (under 2%), and by at most 0.05 eV but for two reaction energies (0.13 and 0.28 eV), whose searches probably found different products. The other 2 weren't compared. RPBE has no dispersion term, so can put a state that dispersion binds, as it does a large adsorbed molecule, far too high. The methods' agreement is therefore also counted without it. A value “on a cluster” is a hybrid's on the slab, corrected to the named method on a cluster that is cut from it, and so isn't independent of that hybrid's."], "agreement": {"margin": 0.03, "all methods but CCSD(T) on a cluster and RPBE and ωB97M-V on a cluster": {"on_each_pair's_order": {"agree": 3, "disagree": 0}}, "all methods": {"on_each_pair's_order": {"agree": 2, "disagree": 0, "too_close_to_tell": 1}}, "HSE06-D3(BJ) against r²SCAN+rVV10": {"on_each_pair's_order": {"agree": 3, "disagree": 0}, "mean_difference": 0.09, "mean_absolute_difference_as_percent_of_the_mean_size": 22.3}, "rev-vdW-DF2 against r²SCAN+rVV10": {"on_each_pair's_order": {"agree": 3, "disagree": 0}, "mean_difference": 0.0633, "mean_absolute_difference_as_percent_of_the_mean_size": 15.7}, "CCSD(T) on a cluster against r²SCAN+rVV10": {"on_each_pair's_order": {"agree": 3, "disagree": 0}, "mean_difference": 0.1, "mean_absolute_difference_as_percent_of_the_mean_size": 24.8}, "RPBE against r²SCAN+rVV10": {"on_each_pair's_order": {"agree": 2, "disagree": 0, "too_close_to_tell": 1}, "mean_difference": 0.407, "mean_absolute_difference_as_percent_of_the_mean_size": 100.8}, "ωB97M-V on a cluster against r²SCAN+rVV10": {"on_each_pair's_order": {"agree": 3, "disagree": 0}, "mean_difference": 0.0433, "mean_absolute_difference_as_percent_of_the_mean_size": 10.7}}}, {"quantity": "the reaction energy, in eV", "methods_and_checks": ["Plane-wave PAW DFT on slabs in VASP 6.6.1, with no zero-point terms. A learned potential proposed the structures, r²SCAN+rVV10 converged them, and any other method is a single point on those. Where 17 saddles from the same search were set against experiments, mostly for small molecules on silicon and metals, r²SCAN+rVV10's energy from the gas was off by 0.38 eV on average (70% of their mean size), and too low in 16. Against seven measured activation energies of eliminations from silanes, halodisilanes and germanes in the gas, r²SCAN+rVV10 with zero-point terms was off by 0.18 eV on average (8%), and missed our mark on the changes between like reactions (0.28 eV off, or about 100% of their mean size). On those molecules ωB97M-V (7%) and CCSD(T) (5%) met our marks. The highest step of one atom's removal didn't predict the measured activation energies of eight whole etches of Si and SiO₂, and missed our mark. Three of those, all by halogens or their atoms, had a stage for which no path to a stable product was found, and the other five were off by 0.8 eV on average (about 80%). These checks, and any counts of repeated searches, are from calculations in our DFT code, another code. The quickest 26 of 28 steps that were searched afresh in both codes had the same sort of outcome, though in one a search found only a part of the path. Their r²SCAN+rVV10 barriers and other energies differed by a mean 0.018 eV (under 2%), and by at most 0.05 eV but for two reaction energies (0.13 and 0.28 eV), whose searches probably found different products. The other 2 weren't compared. RPBE has no dispersion term, so can put a state that dispersion binds, as it does a large adsorbed molecule, far too high. The methods' agreement is therefore also counted without it. A value “on a cluster” is a hybrid's on the slab, corrected to the named method on a cluster that is cut from it, and so isn't independent of that hybrid's."], "agreement": {"margin": 0.03, "all methods but CCSD(T) on a cluster and RPBE and ωB97M-V on a cluster": {"on_each_pair's_order": {"agree": 3, "disagree": 0}}, "all methods": {"on_each_pair's_order": {"agree": 3, "disagree": 0}}, "HSE06-D3(BJ) against r²SCAN+rVV10": {"on_each_pair's_order": {"agree": 3, "disagree": 0}, "mean_difference": 0.13, "mean_absolute_difference_as_percent_of_the_mean_size": 12.2}, "rev-vdW-DF2 against r²SCAN+rVV10": {"on_each_pair's_order": {"agree": 3, "disagree": 0}, "mean_difference": 0.137, "mean_absolute_difference_as_percent_of_the_mean_size": 13.4}, "RPBE against r²SCAN+rVV10": {"on_each_pair's_order": {"agree": 3, "disagree": 0}, "mean_difference": 0.253, "mean_absolute_difference_as_percent_of_the_mean_size": 91.9}, "CCSD(T) on a cluster against r²SCAN+rVV10": {"on_each_pair's_order": {"agree": 1, "disagree": 0}, "mean_difference": -0.055, "mean_absolute_difference_as_percent_of_the_mean_size": 14.8}, "ωB97M-V on a cluster against r²SCAN+rVV10": {"on_each_pair's_order": {"agree": 1, "disagree": 0}, "mean_difference": -0.05, "mean_absolute_difference_as_percent_of_the_mean_size": 6.8}}}]}